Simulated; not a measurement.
{"formula": "Nd2Ti2O7", "space_group": "P2_1", "property": "the electronic and static permittivities, Born charges and optical vibrations at Γ", "method": {"name": "the dielectric response, starting from the crystal as relaxed in r²SCAN", "program": "our DFT code", "run_in": "r²SCAN", "as_run": ["Our DFT code calculated the response to a field and the vibrations at Γ by perturbation theory in r²SCAN, for the relaxed crystal."], "by_quantity": ["birefringence: r²SCAN, of the electrons alone, at long wavelengths; in size", "refractive index: r²SCAN, of the electrons alone, at long wavelengths"], "in_general": "Perturbation theory gives the electronic permittivity and, except in most magnets, the Born charges. Where it can't take the ground state's functional, another stands in. Harmonic vibrations give the ions' part. Against measurements, r²SCAN's electronic permittivity was typically 5% off (HSE06's 2%), at worst 31% high or 66% low, and the top frequency 3%. Across 120 crystals, r²SCAN's static permittivity was typically 4% off below 20, and 21% above. Our DFT code gives the electrons' response and force constants. A repeat uses VASP. Our own scripts take slopes where runs give only forces or Berry phases, impose symmetry and sum rules, find the modes, and apply Gonze and Lee's formulas.", "caveats": ["Our PAW files hold the 4f electrons of Nd in the core, as those of a trivalent ion, so its 4f moments and levels are left out unless a method treats that shell by name."]}, "notes": ["Our DFT code calculated the response to a field and the vibrations at Γ by perturbation theory in r²SCAN, for the relaxed crystal."], "structure": {"cell": {"a": 7.671, "b": 5.488, "c": 13.108, "beta": 98.49}, "sites": [["Nd", "2a", 0.1453, 0, 0.0718], ["Nd", "2a", 0.2293, 0.5975, 0.4106], ["Nd", "2a", 0.2815, 0.1091, 0.6211], ["Nd", "2a", 0.3509, 0.5688, 0.8826], ["Ti", "2a", 0.0315, 0.5936, 0.6197], ["Ti", "2a", 0.0728, 0.0679, 0.8204], ["Ti", "2a", 0.4144, 0.5601, 0.1743], ["Ti", "2a", 0.4719, 0.0953, 0.3777], ["O", "2a", 0.0224, 0.9109, 0.6831], ["O", "2a", 0.0431, 0.3355, 0.5196], ["O", "2a", 0.0781, 0.8008, 0.9058], ["O", "2a", 0.1164, 0.3984, 0.7276], ["O", "2a", 0.1301, 0.2849, 0.9286], ["O", "2a", 0.174, 0.6607, 0.195], ["O", "2a", 0.2228, 0.0422, 0.3908], ["O", "2a", 0.2729, 0.6843, 0.5921], ["O", "2a", 0.3272, 0.0033, 0.8062], ["O", "2a", 0.3734, 0.2776, 0.1116], ["O", "2a", 0.4094, 0.7684, 0.0587], ["O", "2a", 0.4326, 0.4148, 0.3186], ["O", "2a", 0.4673, 0.3363, 0.5214], ["O", "2a", 0.4972, 0.4025, 0.7305]], "relaxed_in": "r²SCAN", "starting_structure": "a measured one from the Crystallography Open Database"}, "values": {"electronic_permittivity": 5.08, "static_permittivity": 37.1, "refractive_index": 2.254, "birefringence": 0.103, "lowest_optical_vibration_at_Γ_in_cm⁻¹": 60, "highest_vibration_at_Γ_without_the_longitudinal_shift_in_cm⁻¹": 814, "highest_vibration_at_Γ_with_the_longitudinal_shift_in_cm⁻¹": 846}, "notes_on_the_results": {"notes": ["Electronic permittivity ε∞, with the ions held: 5.21 along b, and from 4.78 to 5.24 in the plane of a and c, with a mean of 5.08. Well below the gap and above the vibrations, the mean gives a refractive index of 2.254, and the birefringence is 0.103.", "Born charges in e, as means over directions, with their range over an element's sites: Nd +3.91 to +4.31, Ti +5.40 to +5.56, O −2.98 to −2.53.", "Static permittivity, with the ions free and the cell held: 33.9 along b, and from 25.4 to 51.8 in the plane of a and c, with a mean of 37.1. Of the 32.0 that the ions add to the mean, 4.83 comes from the vibration at 211 cm⁻¹ (kinetic energy 51% O, 37% Ti and 12% Nd). The lowest vibration that adds 0.1 or more is at 60 cm⁻¹ (75% Nd, 13% O and 11% Ti), and adds 1.45. The polar vibrations' mean frequency, weighted by what each adds and taken over inverse squares, is 141 cm⁻¹.", "Optical vibrations at Γ, without the longitudinal shift, run from 60 to 814 cm⁻¹, and number 129. The lowest one's kinetic energy is 75% Nd, 13% O and 11% Ti, and the highest one's 86% O and 14% Ti. With the field that a long polar wave brings, the highest frequency in any direction is 846 cm⁻¹."]}, "run_times": {"this_calculation": ["Our DFT code, r²SCAN DFPT Γ-point phonons, permittivity and Born charges with their ground state (44 atoms, 18 k-points, 6×6×6 k-mesh for the field's response in a reduced basis): 78 min on 16 vCPUs (AMD EPYC)."]}}